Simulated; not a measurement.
{"formula": "SrPd2Ag3", "space_group": "P6/mmm", "property": "orbital make-up of the electronic states", "method": {"name": "r²SCAN, with Löwdin's projections of the states", "program": "our DFT code", "known_error": "In our tests on 61 crystals, our DFT code and VASP agreed within 0.05 eV on a centre and 1 point on a share nine times in ten, but another choice of orbitals often changes a share by 10 to 60% of itself, and typically moves a centre by 0.1 eV, or by 0.3 for an early metal's d and 0.7 for a metal's p."}, "notes": ["Our DFT code projects the states on free atoms' orbitals, made orthogonal by Löwdin's method, and our own script averages over energy, so counts and shares are approximate.", "A shell's centre is the mean energy of the middle 80% of its filled states, over all its element's atoms, and its marks are the means around their 10% and 90% points. Its count includes its share of the bonds, so a formally empty shell has one too.", "Energies are from the Fermi level, and states are counted down to −12 eV. A shell may have gaps between its marks, so its centre is a mean and needn't be a level. Weight in a distant band can pull a mark far out, and the centre too.", "Densities of states are of both spins, and are converged to about 5%, except beside narrow peaks and in dips. Those at the Fermi level are averaged over about 0.1 eV, so beside a steep edge they take in its tail.", "The empty d shell of Sr is projected on for the shares, and not for the counts.", "The d shell of Sr is wide enough to take in part of the neighbours' states, so its weight at the Fermi level can be too high."], "caution": "Some of these results are doubtful; see the notes after them.", "values": {"filled_shells": {"Pd 4d": {"electrons_per_atom": 9.6, "centre_eV": -2.14, "lower_mark_eV": -4.1, "upper_mark_eV": -1.2}, "Ag 4d": {"electrons_per_atom": 9.9, "centre_eV": -4.72, "lower_mark_eV": -5.8, "upper_mark_eV": -3.1}}, "states_at_the_fermi_level_per_eV_per_atom": 0.29, "mean_states_per_eV_per_atom_in_ranges_from_the_fermi_level": {"−1.5 to 0 eV": 0.6, "−0.3 to 0 eV": 0.29, "0 to 0.3 eV": 0.26, "0 to 1.5 eV": 0.33}, "shares_at_the_fermi_level_percent": {"Pd 4d": 19, "Sr 4d": 16, "Ag 4d": 7, "the rest": 58}, "states_at_the_fermi_level_per_eV_per_atom_of_its_element": {"Sr 4d": 0.28, "Pd 4d": 0.16, "Ag 4d": 0.042}}, "structure": {"cell": {"a": 5.553, "c": 4.535}, "sites": [["Sr", "1a", 0, 0, 0], ["Pd", "2c", "1/3", "2/3", 0], ["Ag", "3g", 0.5, 0, 0.5]], "relaxed_in": "r²SCAN", "starting_structure": "a calculated one from the Materials Project"}, "ground_state": {"method": "r²SCAN", "program": "our DFT code", "energy_above_hull_meV_per_atom": 8, "magnetic_order": "none"}, "notes_on_the_results": {"notes": ["Within 1.5 eV of the Fermi level the density of states, per eV and atom and averaged over about 0.1 eV, is highest (1.69) at the lower end of that range. Within 1.5 eV of the Fermi level it is lowest (0.23) at −0.65 eV.", "The rest of the states lies in shells that aren't named, such as most elements' outer s, or in no orbital, as between the atoms. At the Fermi level it is so large that the named shells are a poor description. Most metals' empty p shells aren't projected on, so their neighbours' counts and shares take in part of that weight.", "The remaining notes are on the crystal's structure and ground state.", "The crystal lies 8 meV per atom above another structure of this formula, one from our own calculations in space group Amm2."]}, "run_times": {"this_property": ["Our DFT code, r²SCAN single point with density of states, 2 runs (6 atoms, 8×8×8 k-mesh, 2,940-point k-mesh for the density of states): 22 to 33 s each on 4 vCPUs (AMD EPYC).", "Of these, the runs added for the analysis of the shells (methods run: r²SCAN) used 88 vCPU-seconds.", "Of these, the runs added for the analysis of the Fermi level (methods run: r²SCAN) used 2.2 vCPU-minutes.", "A calculation may also rest on runs that weren't added for it."]}}